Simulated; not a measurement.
{"material": "amorphous SiO₂/largely crystalline HfO₂ with an oxide layer of Y", "family": "dipole layers between amorphous silica and largely crystalline hafnia", "design": {"dopant": "Y", "codopant": null, "share": 50}, "added_cations_1e14_per_cm2": {"Y": 7.26}, "method": "Learned potentials made this structure. NEP89 quenched the two films, and PET-MAD relaxed them, and then, with every mass set to 25 u, melted the middle of the stack at 5000 K, held it at 3200 K for 4.5 ps, cooled it to 1400 K in 9 ps and then to 100 K, and relaxed it. r²SCAN at 500 eV (PAW, Γ point, dipole correction) then relaxed it for up to 12 steps, towards 0.12 eV/Å. Atoms tagged 0 stayed where the potentials put them, and those tagged 2 moved as one body. The undoped stacks' and crystalline oxides' values were calculated beforehand in the DFT code, with the same PAW files. A threshold shift is the vacuum step of a blank, which is the same stack with a layer of HfO₂, less this stack's.", "check_against_measurements": "This method missed its check: for six elements, differences between mean shifts were 0.32 V off, where 0.25 was allowed and predicting no change gives 0.44. That supports a large change's direction, and not its size. The other quantities are unchecked. Measured with Y alone, in other stacks: −0.14 V for 0.1 nm of its oxide, and −0.22 V for 0.7 nm (Zheng et al., IEEE Transactions on Electron Devices, 2022).", "limits": "There is no silicon channel, gate metal or fixed charge, and the layer was put at the interface by hand. The potentials have no explicit long-range electrostatics. PET-MAD's energies favour large dipoles more than r²SCAN's do, so it probably exaggerates differences between layers. The slab's free faces can set its gap. The melt's height is fixed by an assumed volume for each oxide, which the added thickness mostly repeats.", "note": "This is one small glass. Its step scatters from glass to glass by 0.6 to 1.2 V, depending on the layer, so only the mean of many is a prediction. A state's shares are as the DFT code divides it among the atoms, and another division would give other shares.", "zero_of_the_shifts": "The blank only adds HfO₂ to HfO₂, which should shift nothing, yet its vacuum step lies 0.26 ± 0.05 V from that of the stack with no layer, for an unknown cause. So the zero of these shifts is unsure by about that much, and those from the blank were mostly more negative than the measured ones.", "threshold_shift_of_all_cells_V": {"mean": -0.468, "standard_error": 0.07, "cells": 128, "mean_from_the_stack_with_no_layer": -0.203}, "r2SCAN": {"vacuum_step_hafnia_less_silica_eV": -0.485, "slab_gap_eV": 4.125, "highest_filled_state_shares": {"O": 0.95, "Si": 0.0, "Hf": 0.04, "Y": 0.01}, "lowest_empty_state_shares": {"O": 0.59, "Si": 0.37, "Hf": 0.01, "Y": 0.03}, "threshold_shift_V": -0.399, "largest_force_left_eV_per_angstrom": 0.061, "dopants": {"Y": {"effective_coordination_number": 5.48, "oxygen_bond_angstrom": 2.266, "share_of_its_oxygens_on_Si": 0.38, "share_of_its_oxygens_on_Hf": 0.76}}, "Si_O_Si_bridges": 42, "oxygens_on_one_Si": 12, "O_O_bonds": 0}, "structure_from_the_learned_potentials": {"cell_angstrom": [10.5, 10.5, 29.0], "elements": "O Si O O O O Si O O O Si O O Si O O Si Si Si O O Si O O O Si Si O Si O O O Si O O Si Si O O Si O Si O Si O O O O Si Si O O Si O O Si O O Si O O O O O O O Si O O O Si O O O Hf O O O O O Hf O O Hf O O Hf O O O Hf O O O Hf O O O Hf O Hf O O O O O O O O O O O Hf O O Hf Hf Hf O O Hf O O Hf Hf Hf Hf Hf Hf Hf O O O Hf Hf Hf O O O O O O Hf O O Y O Y Y Y O O O O Y Y O O Y O O O O Y", "tags": "01001000101100110111010010110011010010011000100000010010000101110110111111221222111211221221211221211122211212222211212222212122211111112111121211111111111111111111", "positions_angstrom": [[7.891, 5.193, 6.336], [9.332, 1.863, 10.361], [6.822, 0.282, 8.066], [1.609, 0.13, 8.017], [1.86, 1.59, 10.289], [0.536, 1.276, 5.895], [8.693, 3.921, 7.001], [8.406, 7.182, 8.038], [5.826, 9.922, 12.671], [0.491, 7.145, 7.93], [8.933, 4.72, 10.102], [7.8, 1.778, 9.874], [2.058, 3.404, 5.387], [9.74, 7.282, 8.976], [9.858, 6.049, 10.052], [7.175, 8.849, 9.774], [4.563, 2.6, 8.275], [6.455, 9.1, 11.295], [3.108, 2.34, 11.069], [7.481, 5.198, 10.605], [5.439, 8.671, 7.77], [9.593, 9.468, 11.411], [3.94, 5.146, 5.248], [1.858, 6.798, 5.657], [2.884, 6.484, 10.338], [4.308, 0.776, 5.946], [6.14, 5.976, 10.976], [10.358, 9.21, 12.827], [6.03, 9.64, 8.92], [7.02, 7.79, 5.864], [7.838, 1.409, 14.472], [1.442, 6.099, 13.851], [7.302, 1.797, 8.332], [9.897, 8.608, 10.027], [4.41, 7.724, 5.502], [0.564, 7.515, 6.334], [6.42, 1.389, 15.336], [9.622, 7.086, 5.706], [4.414, 2.258, 5.198], [0.836, 5.142, 14.965], [8.034, 9.298, 11.965], [1.221, 1.483, 8.819], [6.127, 2.892, 8.373], [3.434, 6.524, 5.984], [3.814, 1.223, 12.012], [3.928, 3.719, 7.32], [5.436, 10.142, 5.589], [4.317, 1.161, 7.538], [8.194, 6.815, 6.457], [3.628, 3.622, 5.732], [8.135, 2.38, 7.048], [5.292, 5.263, 12.147], [0.884, 2.815, 6.316], [3.536, 6.479, 7.594], [10.125, 1.552, 8.99], [1.424, 10.497, 6.395], [8.848, 4.271, 8.561], [2.868, 0.084, 5.658], [5.616, 8.594, 6.153], [9.705, 0.622, 11.313], [0.703, 9.109, 6.076], [6.234, 7.462, 11.72], [1.973, 4.39, 15.917], [5.158, 9.837, 10.279], [10.112, 3.799, 6.227], [4.04, 2.723, 9.778], [3.855, 6.388, 9.141], [1.507, 2.741, 7.832], [2.641, 9.186, 16.42], [6.859, 5.42, 15.8], [4.548, 0.365, 13.158], [5.375, 6.118, 9.506], [3.025, 3.228, 19.895], [4.949, 5.92, 18.025], [10.04, 0.558, 22.273], [8.293, 9.942, 21.986], [9.95, 6.032, 20.157], [6.541, 9.62, 23.798], [8.292, 7.218, 21.794], [8.288, 1.969, 21.786], [10.051, 4.741, 18.349], [1.386, 0.649, 18.075], [6.364, 10.396, 16.053], [4.79, 8.473, 23.375], [6.539, 6.12, 20.162], [10.066, 0.795, 20.128], [1.289, 8.474, 23.379], [1.289, 4.696, 21.988], [1.135, 6.015, 18.21], [4.79, 9.943, 21.983], [8.289, 3.22, 23.372], [7.998, 8.51, 17.884], [8.291, 4.694, 21.986], [0.646, 0.885, 15.387], [8.178, 7.285, 19.639], [3.041, 1.927, 23.742], [3.045, 7.179, 23.751], [4.929, 8.664, 17.821], [6.54, 5.807, 22.277], [4.777, 0.696, 18.193], [1.316, 2.0, 19.681], [9.465, 3.294, 16.876], [4.788, 4.695, 21.987], [6.537, 7.179, 23.746], [6.539, 1.928, 23.74], [10.208, 8.448, 19.269], [8.192, 0.729, 18.112], [4.786, 7.22, 21.791], [2.878, 8.488, 19.453], [4.788, 1.969, 21.786], [10.036, 1.926, 23.745], [1.289, 9.944, 21.986], [3.04, 0.558, 22.271], [1.287, 7.222, 21.796], [7.827, 5.099, 13.382], [8.32, 1.984, 19.702], [8.291, 8.472, 23.377], [6.316, 6.212, 13.924], [3.039, 9.62, 23.799], [1.286, 1.971, 21.789], [4.788, 3.22, 23.372], [10.042, 9.619, 23.802], [10.037, 7.177, 23.754], [4.862, 7.275, 19.562], [10.039, 5.81, 22.28], [1.248, 7.279, 19.737], [1.288, 3.222, 23.374], [6.542, 0.557, 22.271], [3.039, 5.81, 22.279], [6.512, 9.994, 18.369], [4.395, 6.769, 14.313], [3.04, 0.735, 20.098], [6.794, 3.273, 19.193], [6.254, 4.392, 17.569], [3.124, 10.01, 18.227], [4.75, 2.182, 19.59], [6.539, 4.368, 23.8], [3.11, 6.076, 20.122], [6.518, 0.819, 20.121], [6.561, 2.803, 16.136], [3.516, 9.86, 13.927], [10.039, 4.367, 23.802], [0.741, 2.668, 16.173], [3.038, 4.368, 23.802], [4.603, 3.331, 17.858], [1.282, 9.528, 14.629], [2.724, 3.648, 11.885], [8.282, 9.764, 14.164], [3.081, 5.645, 12.506], [2.982, 4.728, 18.24], [10.133, 5.792, 15.877], [9.521, 3.407, 10.906], [9.859, 3.322, 19.731], [7.058, 7.943, 14.671], [4.634, 8.609, 15.52], [9.929, 9.986, 17.78], [1.234, 3.296, 18.076], [8.269, 5.779, 18.119], [8.473, 7.107, 16.244], [0.113, 3.699, 14.472], [6.496, 8.605, 19.874], [5.172, 1.401, 14.272], [9.726, 8.986, 15.704], [8.369, 3.685, 14.83]]}, "structure_after_r2SCAN": {"cell_angstrom": [10.5, 10.5, 29.0], "elements": "O Si O O O O Si O O O Si O O Si O O Si Si Si O O Si O O O Si Si O Si O O O Si O O Si Si O O Si O Si O Si O O O O Si Si O O Si O O Si O O Si O O O O O O O Si O O O Si O O O Hf O O O O O Hf O O Hf O O Hf O O O Hf O O O Hf O O O Hf O Hf O O O O O O O O O O O Hf O O Hf Hf Hf O O Hf O O Hf Hf Hf Hf Hf Hf Hf O O O Hf Hf Hf O O O O O O Hf O O Y O Y Y Y O O O O Y Y O O Y O O O O Y", "tags": "01001000101100110111010010110011010010011000100000010010000101110110111111221222111211221221211221211122211212222211212222212122211111112111121211111111111111111111", "positions_angstrom": [[7.891, 5.193, 6.336], [9.334, 1.834, 10.359], [6.822, 0.282, 8.066], [1.609, 0.13, 8.017], [1.835, 1.557, 10.288], [0.536, 1.276, 5.895], [8.693, 3.921, 7.001], [8.406, 7.182, 8.038], [5.667, 9.656, 12.661], [0.491, 7.145, 7.93], [8.972, 4.703, 10.1], [7.801, 1.79, 9.869], [2.058, 3.404, 5.387], [9.74, 7.282, 8.976], [9.877, 6.048, 10.052], [7.134, 8.779, 9.735], [4.563, 2.6, 8.275], [6.373, 8.975, 11.248], [3.101, 2.262, 11.051], [7.502, 5.143, 10.554], [5.439, 8.671, 7.77], [9.486, 9.418, 11.331], [3.94, 5.146, 5.248], [1.858, 6.798, 5.657], [2.875, 6.374, 10.312], [4.308, 0.776, 5.946], [6.116, 5.844, 10.86], [10.252, 8.951, 12.656], [6.03, 9.64, 8.92], [7.02, 7.79, 5.864], [7.62, 1.129, 14.131], [1.239, 5.874, 13.661], [7.302, 1.797, 8.332], [9.838, 8.636, 9.927], [4.41, 7.724, 5.502], [0.564, 7.515, 6.334], [6.305, 1.06, 15.136], [9.622, 7.086, 5.706], [4.414, 2.258, 5.198], [0.712, 4.724, 14.634], [7.928, 9.26, 11.903], [1.221, 1.483, 8.819], [6.127, 2.892, 8.373], [3.434, 6.524, 5.984], [3.831, 1.104, 11.899], [3.928, 3.719, 7.32], [5.436, 10.142, 5.589], [4.317, 1.161, 7.538], [8.194, 6.815, 6.457], [3.628, 3.622, 5.732], [8.135, 2.38, 7.048], [5.282, 5.046, 11.985], [0.884, 2.815, 6.316], [3.536, 6.479, 7.594], [10.122, 1.533, 8.983], [1.424, 10.497, 6.395], [8.848, 4.271, 8.561], [2.868, 0.084, 5.658], [5.616, 8.594, 6.153], [9.653, 0.566, 11.299], [0.703, 9.109, 6.076], [6.138, 7.326, 11.579], [1.902, 3.94, 15.468], [5.139, 9.82, 10.259], [10.112, 3.799, 6.227], [4.009, 2.713, 9.764], [3.837, 6.267, 9.115], [1.507, 2.741, 7.832], [2.562, 8.701, 16.073], [6.653, 4.97, 15.536], [4.379, 0.128, 13.039], [5.358, 5.947, 9.396], [2.854, 2.616, 19.457], [4.74, 5.448, 17.6], [9.888, -0.106, 21.849], [8.14, 9.278, 21.562], [9.826, 5.36, 19.736], [6.388, 8.956, 23.374], [8.139, 6.554, 21.37], [8.136, 1.304, 21.362], [9.95, 4.167, 17.903], [1.259, 0.035, 17.711], [6.362, 10.013, 15.737], [4.637, 7.808, 22.951], [6.37, 5.442, 19.665], [9.912, 0.149, 19.703], [1.137, 7.81, 22.955], [1.136, 4.031, 21.564], [1.018, 5.441, 17.791], [4.637, 9.278, 21.559], [8.137, 2.555, 22.948], [7.864, 7.946, 17.556], [8.138, 4.029, 21.562], [0.414, 0.4, 14.952], [8.034, 6.672, 19.254], [2.889, 1.263, 23.318], [2.892, 6.514, 23.327], [4.81, 8.169, 17.455], [6.388, 5.143, 21.853], [4.649, 0.179, 17.778], [1.173, 1.425, 19.246], [9.354, 2.728, 16.427], [4.635, 4.03, 21.563], [6.384, 6.515, 23.322], [6.386, 1.263, 23.316], [10.026, 7.791, 18.976], [8.055, 0.172, 17.732], [4.634, 6.555, 21.367], [2.735, 7.875, 19.052], [4.635, 1.304, 21.362], [9.884, 1.262, 23.321], [1.137, 9.279, 21.562], [2.887, -0.106, 21.847], [1.134, 6.557, 21.372], [7.911, 5.032, 13.28], [8.18, 1.416, 19.308], [8.139, 7.807, 22.953], [6.219, 5.876, 13.768], [2.886, 8.956, 23.375], [1.134, 1.306, 21.365], [4.636, 2.555, 22.948], [9.889, 8.954, 23.378], [9.885, 6.512, 23.33], [4.679, 6.713, 19.167], [9.887, 5.145, 21.856], [1.123, 6.649, 19.345], [1.136, 2.557, 22.95], [6.389, -0.108, 21.847], [2.886, 5.145, 21.855], [6.39, 9.427, 18.039], [4.266, 6.524, 14.057], [2.904, 0.121, 19.706], [6.652, 2.694, 18.94], [6.166, 4.003, 17.392], [3.016, 9.458, 17.892], [4.626, 1.626, 19.203], [6.386, 3.703, 23.376], [2.953, 5.448, 19.708], [6.378, 0.19, 19.721], [6.536, 2.418, 15.976], [3.286, 9.589, 13.632], [9.887, 3.702, 23.378], [0.615, 2.18, 15.666], [2.885, 3.703, 23.378], [4.548, 2.852, 17.562], [1.16, 9.009, 14.373], [2.707, 3.514, 11.928], [8.194, 9.484, 14.125], [3.015, 5.533, 12.438], [2.852, 4.154, 17.771], [10.01, 5.208, 15.653], [9.559, 3.38, 10.888], [9.771, 2.677, 19.252], [6.927, 7.611, 14.492], [4.576, 8.359, 15.166], [9.81, 9.424, 17.601], [1.129, 2.702, 17.578], [8.152, 5.194, 17.719], [8.406, 6.627, 15.887], [-0.018, 3.324, 14.045], [6.347, 7.974, 19.52], [4.916, 1.087, 14.264], [9.654, 8.472, 15.489], [8.241, 3.337, 14.545]]}, "run_times": ["melt and quench of 2 cells with the learned potential PET-MAD, 64 runs (164 atoms): 2,638 to 8,267 s each on 4 vCPUs (AMD EPYC, Intel Xeon).", "r²SCAN relaxation, 128 runs (164 atoms): 107 to 719 s each on 16 vCPUs (AMD EPYC, Intel Xeon).", "HSE06 single point, 4 runs (164 atoms): 399 to 619 s each on 16 vCPUs (AMD EPYC, Intel Xeon)."]}